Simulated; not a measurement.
{"formula": "YIn2GaS6", "space_group": "C2/c", "property": "refractive index and optical absorption", "method": {"name": "r²SCAN+rVV10 by independent particles, moved to HSE06's gap, without excitons, local fields, phonons or spin–orbit coupling", "program": "dft", "known_error": "In our tests on 54 crystals with direct gaps over 1.2 eV, it missed the refractive index measured below the gap by 3% on average, while Abbe numbers were about a quarter too high, and absorption near the edge was often only half the measured."}, "notes": ["The onsets share the error of HSE06's gap. In our tests on 150 semiconductors to which it gave 1 to 4 eV, HSE06 missed the measured gap by 0.3 eV on average, and was up to about 1 eV too narrow in ionic ones.", "The remaining notes are on the crystal's structure and ground state.", "The gap in r²SCAN+rVV10 is typically 20 to 30% too narrow, by our tests."], "structure": {"cell": {"a": 11.897, "b": 13.115, "c": 6.724, "beta": 111.69}, "sites": [["Y", "4e", 0, 0.0978, 0.25], ["In", "8f", 0.122, 0.4132, 0.1569], ["Ga", "4e", 0, 0.826, 0.25], ["S", "8f", 0.1183, 0.4102, 0.5272], ["S", "8f", 0.1243, 0.2282, 0.0777], ["S", "8f", 0.1309, 0.0645, 0.6717]], "relaxed_in": "r²SCAN+rVV10", "starting_structure": "a calculated one from the Alexandria database"}, "values": {"refractive_index_at_long_wavelengths": 2.4, "electronic_permittivity": 5.75, "refractive_index_at_589_nm": 2.54, "refractive_index_at_589_nm_by_polarisation": {"at 28° from c": 2.48, "along b": 2.57, "at 50° from a": 2.58}, "birefringence_at_long_wavelengths": 0.075, "birefringence_at_589_nm": 0.099, "abbe_number": 12, "onset_of_direct_absorption_at_1_per_μm_eV": 3.07, "onset_above_band_gap_eV": 0.32, "onset_of_direct_absorption_at_10_per_μm_eV": 3.46, "direct_absorption_at_589_nm_per_μm": 0, "efficiency_of_an_ideal_solar_cell_0.5_μm_thick_by_direct_absorption_percent": 4.8}, "ground_state": {"method": "r²SCAN+rVV10", "program": "dft", "energy_above_hull_meV_per_atom": 91, "magnetic_order": "none"}, "notes_on_the_results": {"notes": ["Every transition is moved up by 0.58 eV, which makes the least direct gap 2.78 eV, as in HSE06. The band gap in HSE06 is 2.75 eV, and without phonons nothing is absorbed between the two.", "The transition across r²SCAN+rVV10's least direct gap, at Γ, is weak: its Kane energy 2|p|²/m is 0.95 eV, as a mean over polarisations. The first transition at that point whose mean Kane energy is 1 eV or more lies 0.48 eV higher.", "Some polarisation reaches 1 per μm at 2.82 eV, and at 3.26 eV all of them do, a spread of 0.44 eV. The first polarisation lies at 11° from a and the last at 10° from c, 69° apart.", "Up to 10 eV, the mean ε₂, smoothed by 0.1 eV, has a peak of 8.3 at 7.0 eV.", "Sunlight (AM1.5G) offers 3.5 mA/cm² above the band gap of 2.75 eV, of which a film 500 nm thick on a mirror, with no reflection at its front, absorbs 2.1. With only the radiative loss of a perfect absorber with that gap, a film's efficiency would be 4.8%."]}, "run_times": {"this_property": ["HSE06 single point with band energies (20 atoms, 24 k-points, bands at 3 k-points): 20 s on 32 vCPUs (AMD EPYC).", "r²SCAN+rVV10 single point with independent-particle optics (20 atoms, 40 k-points, 20-point k-mesh for the optics, 186 bands, k·p interpolation between the k-points): 38 s on 16 vCPUs (AMD EPYC).", "r²SCAN+rVV10 single point with independent-particle optics (20 atoms, 40 k-points, 1 k-point for the optics, 45 empty bands): 21 s on 16 vCPUs (AMD EPYC).", "Together these used 26 vCPU-minutes."]}}